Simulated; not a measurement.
{"formula": "KYCdSe3", "space_group": "Cmcm", "property": "band gap", "method": {"name": "HSE06, without phonons or spin–orbit coupling, but for the values that name the coupling", "program": "dft", "known_error": "In our tests on 150 semiconductors to which it gave 1 to 4 eV, HSE06 missed the measured gap by 0.3 eV on average, and was up to about 1 eV too narrow in ionic ones."}, "notes": ["The change that spin–orbit coupling makes to the gap is from HSE06 made self-consistent with it.", "In our tests on 16 gaps under 4 eV, HSE06 with the coupling was 0.2 eV narrower than measured on average, and it can be 1 eV narrower in an ionic crystal."], "structure": {"cell": {"a": 4.215, "b": 14.544, "c": 11.045}, "sites": [["K", "4c", 0, 0.2526, 0.25], ["Y", "4a", 0, 0, 0], ["Cd", "4c", 0, 0.5391, 0.25], ["Se", "4c", 0, 0.9275, 0.25], ["Se", "8f", 0, 0.369, 0.5496]], "relaxed_in": "r²SCAN+rVV10", "starting_structure": "a calculated one from the Alexandria database"}, "values": {"band_gap_eV": 3.0, "gap_type": "direct", "valence_top_at": "Γ", "conduction_bottom_at": "Γ", "least_direct_gap_eV": 3.0, "band_gap_with_spin_orbit_eV": 2.87, "least_direct_gap_with_spin_orbit_eV": 2.87}, "ground_state": {"method": "r²SCAN+rVV10", "program": "dft", "energy_above_hull_meV_per_atom": 51, "band_gap_eV": 2.55, "magnetic_order": "none"}, "run_times": {"this_property": ["HSE06 single point with band energies, 2 runs (12 atoms): 23 s (12 k-points, bands at 4 k-points) and 26 s (24 k-points, bands at 3 k-points) on 16 vCPUs (Intel Xeon).", "r²SCAN+SOC single point with band energies (12 atoms, 24 k-points, with a search for the band edges over many further k-points): 15 s on 16 vCPUs (Intel Xeon).", "HSE06+SOC single point (12 atoms, 12 k-points): 84 s on 16 vCPUs (Intel Xeon).", "r²SCAN single point, 2 runs (12 atoms): 11 s (24 k-points) and 22 s (108 k-points) on 4 vCPUs (Intel Xeon).", "r²SCAN single point with band energies, 2 runs (12 atoms, 24 k-points): 24 s (bands at 4 k-points) and 30 s (bands at 52 k-points) on 4 vCPUs (Intel Xeon).", "Together these used 45 vCPU-minutes."]}}